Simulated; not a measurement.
{"material": "amorphous Zr₀.₉Sc₀.₁O₁.₉₅ on 4H-SiC", "family": "amorphous insulators on GaN and silicon carbide", "design": {"channel": "4H-SiC", "host": "Zr", "guest": "Sc", "share": 0.1, "nitrogen": 0}, "what": "one periodic stack of amorphous Zr₀.₉Sc₀.₁O₁.₉₅ and 4H-SiC(0001), with two interfaces", "formula": "Sc4Zr31C120H24O80Si120", "method": "Quenched from the melt with the learned potential PET-MAD, and partly relaxed in r²SCAN with the channel's inner planes held. The barriers use this stack's line-up, HSE06 edges for the channel, and dielectric-dependent PBE0 edges for the vibrating glass. The channel is two mirrored halves, whose backs are capped with hydrogen and face each other across a gap.", "check_against_measurements": {"summary": "Barriers for holes were compared with 18 photoemission values from three groups, mostly of simple oxides on GaN. A change of insulator within one group's values was 0.63 eV off, against 1.03 eV for predicting no change, but among the metal oxides alone it was hardly better than predicting no change. Barriers for electrons failed the same check (1.6 eV off, no better than no change), and oxynitrides, the interface's own dipole and the other properties are unchecked.", "properties": {"barrier for holes": {"bar": "missed, with an error in a change of 0.63 eV, where 0.5 was allowed and predicting no change gives 1.03", "least_change_taken_as_resolved": "0.65 eV"}}, "failed": {"barrier for electrons": "an error in a change of 1.63 eV, against a bar of 0.50 and 1.60 for predicting no change"}}, "known_limit": "Against 12 measured cases on GaN and SiC, ten of this method's conduction edges were within about 0.8 eV, as often high as low. MgO's was about 3 eV too low, and that of an oxide of Al and Ti 1.5 eV too high. So a change in the barrier for electrons between insulators was no better than predicting none.", "caveats": ["By our own rule, a cell is partly crystallised if its cations' strongest Bragg peak is over half a perfect crystal's. Glassy ones have 0.15 to 0.4 of it, and some lie between.", "The hybrid's gaps of these glasses can miss those of real films by about 2 eV either way. Silica's is 9.9 eV against a measured 8.9 (Afanas'ev and Stesmans, 2000), and MgO's barriers on GaN are 2.3 eV for holes and 0.1 for electrons, against a measured 1.2 and 2.8 (Supardan and colleagues, 2019)."], "quench_ps": 13.8, "partly_crystallised": false, "strongest_bragg_peak_of_the_cations": 0.486, "barriers_ev": {"electrons": 0.735, "holes": 1.749}, "r2scan_gap_at_one_k_point_ev": 2.345, "largest_force_left_ev_angstrom": 0.125, "structure_from_learned_potential": {"lattice_angstrom": [[9.228, 5.328, 0.0], [-9.228, 5.328, 0.0], [0.0, 0.0, 46.324]], "sites_fractional": [["Si", 0.0016, 0.5009, 0.591], ["Si", 0.1694, 0.8369, 0.5899], ["Si", 0.9986, 0.9983, 0.592], ["Si", 0.167, 0.3316, 0.5925], ["Si", 0.3301, 0.6666, 0.5909], ["Si", 0.3346, 0.1666, 0.5915], ["Si", 0.4999, 0.5007, 0.5923], ["Si", 0.6661, 0.83, 0.5925], ["Si", 0.5019, 0.0016, 0.5921], ["Si", 0.6678, 0.3323, 0.5925], ["Si", 0.8355, 0.6666, 0.5911], ["Si", 0.8364, 0.1692, 0.5931], ["C", 0.1654, 0.6671, 0.5772], ["C", 0.3366, 0.0021, 0.5774], ["C", 0.1661, 0.1648, 0.5786], ["C", 0.3322, 0.4992, 0.5783], ["C", 0.5007, 0.8333, 0.5788], ["C", 0.5021, 0.3345, 0.5788], ["C", 0.6677, 0.666, 0.578], ["C", 0.8323, 0.0001, 0.5792], ["C", 0.6698, 0.1677, 0.5785], ["C", 0.8334, 0.4986, 0.5784], ["C", 0.0003, 0.8346, 0.5776], ["C", 0.0015, 0.3339, 0.5784], ["Si", 0.1663, 0.6664, 0.5369], ["Si", 0.3342, 0.0006, 0.5371], ["Si", 0.1664, 0.1662, 0.5376], ["Si", 0.3329, 0.4996, 0.5375], ["Si", 0.5004, 0.8334, 0.5376], ["Si", 0.5006, 0.3337, 0.5377], ["Si", 0.6666, 0.6665, 0.5374], ["Si", 0.8328, 0.0001, 0.5378], ["Si", 0.6674, 0.1669, 0.5376], ["Si", 0.8329, 0.4994, 0.5374], ["Si", 0.9999, 0.8339, 0.5371], ["Si", 0.0002, 0.3333, 0.5375], ["C", 0.1667, 0.5, 0.5238], ["C", 0.3333, 0.8333, 0.5238], ["C", 0.1667, 1.0, 0.5238], ["C", 0.3333, 0.3333, 0.5238], ["C", 0.5, 0.6667, 0.5238], ["C", 0.5, 0.1667, 0.5238], ["C", 0.6667, 0.5, 0.5238], ["C", 0.8333, 0.8333, 0.5238], ["C", 0.6667, 1.0, 0.5238], ["C", 0.8333, 0.3333, 0.5238], ["C", 0.0, 0.6667, 0.5238], ["C", 0.0, 0.1667, 0.5238], ["Si", 0.1667, 0.5, 0.4829], ["Si", 0.3333, 0.8333, 0.4829], ["Si", 0.1667, 1.0, 0.4829], ["Si", 0.3333, 0.3333, 0.4829], ["Si", 0.5, 0.6667, 0.4829], ["Si", 0.5, 0.1667, 0.4829], ["Si", 0.6667, 0.5, 0.4829], ["Si", 0.8333, 0.8333, 0.4829], ["Si", 0.6667, 1.0, 0.4829], ["Si", 0.8333, 0.3333, 0.4829], ["Si", 0.0, 0.6667, 0.4829], ["Si", 0.0, 0.1667, 0.4829], ["C", 0.1667, 0.6667, 0.4693], ["C", 0.3333, 0.0, 0.4693], ["C", 0.1667, 0.1667, 0.4693], ["C", 0.3333, 0.5, 0.4693], ["C", 0.5, 0.8333, 0.4693], ["C", 0.5, 0.3333, 0.4693], ["C", 0.6667, 0.6667, 0.4693], ["C", 0.8333, 0.0, 0.4693], ["C", 0.6667, 0.1667, 0.4693], ["C", 0.8333, 0.5, 0.4693], ["C", 0.0, 0.8333, 0.4693], ["C", 0.0, 0.3333, 0.4693], ["Si", 0.1667, 0.6667, 0.4285], ["Si", 0.3333, 0.0, 0.4285], ["Si", 0.1667, 0.1667, 0.4285], ["Si", 0.3333, 0.5, 0.4285], ["Si", 0.5, 0.8333, 0.4285], ["Si", 0.5, 0.3333, 0.4285], ["Si", 0.6667, 0.6667, 0.4285], ["Si", 0.8333, 0.0, 0.4285], ["Si", 0.6667, 0.1667, 0.4285], ["Si", 0.8333, 0.5, 0.4285], ["Si", 0.0, 0.8333, 0.4285], ["Si", 0.0, 0.3333, 0.4285], ["C", 1.0, 0.5, 0.415], ["C", 0.1667, 0.8333, 0.415], ["C", 0.0, 0.0, 0.415], ["C", 0.1667, 0.3333, 0.415], ["C", 0.3333, 0.6667, 0.415], ["C", 0.3333, 0.1667, 0.415], ["C", 0.5, 0.5, 0.415], ["C", 0.6667, 0.8333, 0.415], ["C", 0.5, 1.0, 0.415], ["C", 0.6667, 0.3333, 0.415], ["C", 0.8333, 0.6667, 0.415], ["C", 0.8333, 0.1667, 0.415], ["Si", 1.0, 0.5, 0.3742], ["Si", 0.1667, 0.8333, 0.3742], ["Si", 0.0, 0.0, 0.3742], ["Si", 0.1667, 0.3333, 0.3742], ["Si", 0.3333, 0.6667, 0.3742], ["Si", 0.3333, 0.1667, 0.3742], ["Si", 0.5, 0.5, 0.3742], ["Si", 0.6667, 0.8333, 0.3742], ["Si", 0.5, 1.0, 0.3742], ["Si", 0.6667, 0.3333, 0.3742], ["Si", 0.8333, 0.6667, 0.3742], ["Si", 0.8333, 0.1667, 0.3742], ["C", 0.1667, 0.6667, 0.3605], ["C", 0.3333, 0.0, 0.3605], ["C", 0.1667, 0.1667, 0.3605], ["C", 0.3333, 0.5, 0.3605], ["C", 0.5, 0.8333, 0.3605], ["C", 0.5, 0.3333, 0.3605], ["C", 0.6667, 0.6667, 0.3605], ["C", 0.8333, 0.0, 0.3605], ["C", 0.6667, 0.1667, 0.3605], ["C", 0.8333, 0.5, 0.3605], ["C", 0.0, 0.8333, 0.3605], ["C", 0.0, 0.3333, 0.3605], ["H", 0.1667, 0.6667, 0.3375], ["H", 0.3333, 0.0, 0.3375], ["H", 0.1667, 0.1667, 0.3375], ["H", 0.3333, 0.5, 0.3375], ["H", 0.5, 0.8333, 0.3375], ["H", 0.5, 0.3333, 0.3375], ["H", 0.6667, 0.6667, 0.3375], ["H", 0.8333, 0.0, 0.3375], ["H", 0.6667, 0.1667, 0.3375], ["H", 0.8333, 0.5, 0.3375], ["H", 0.0, 0.8333, 0.3375], ["H", 0.0, 0.3333, 0.3375], ["Si", 0.0102, 0.515, 0.9961], ["Si", 0.1649, 0.8405, 0.0016], ["Si", 0.002, 0.0052, 0.9993], ["Si", 0.1696, 0.3381, 0.0015], ["Si", 0.3357, 0.6691, 0.0019], ["Si", 0.3361, 0.1725, 0.0013], ["Si", 0.5014, 0.5002, 0.0003], ["Si", 0.6646, 0.8345, 0.9988], ["Si", 0.494, 0.9994, 0.0024], ["Si", 0.6698, 0.3346, 0.9998], ["Si", 0.8281, 0.6623, 0.9974], ["Si", 0.8308, 0.1668, 0.9996], ["C", 0.1705, 0.674, 0.0136], ["C", 0.3316, 0.0038, 0.015], ["C", 0.1667, 0.1695, 0.0142], ["C", 0.3358, 0.5024, 0.0142], ["C", 0.5015, 0.8356, 0.0143], ["C", 0.504, 0.3368, 0.014], ["C", 0.6661, 0.6693, 0.0127], ["C", 0.8329, 0.0012, 0.0123], ["C", 0.6657, 0.1659, 0.0133], ["C", 0.8382, 0.5025, 0.0123], ["C", 0.9948, 0.8343, 0.0124], ["C", 0.999, 0.3381, 0.0114], ["Si", 0.1666, 0.6675, 0.0544], ["Si", 0.3328, 0.0005, 0.0552], ["Si", 0.1664, 0.1668, 0.0547], ["Si", 0.334, 0.5003, 0.0548], ["Si", 0.5005, 0.8335, 0.0549], ["Si", 0.5011, 0.3344, 0.0545], ["Si", 0.6669, 0.6673, 0.0539], ["Si", 0.8332, 0.9999, 0.054], ["Si", 0.667, 0.1669, 0.0545], ["Si", 0.8349, 0.5008, 0.0534], ["Si", 0.9983, 0.8331, 0.0539], ["Si", 0.9991, 0.3345, 0.0536], ["C", 0.1667, 0.5, 0.0678], ["C", 0.3333, 0.8333, 0.0678], ["C", 0.1667, 1.0, 0.0678], ["C", 0.3333, 0.3333, 0.0678], ["C", 0.5, 0.6667, 0.0678], ["C", 0.5, 0.1667, 0.0678], ["C", 0.6667, 0.5, 0.0678], ["C", 0.8333, 0.8333, 0.0678], ["C", 0.6667, 1.0, 0.0678], ["C", 0.8333, 0.3333, 0.0678], ["C", 0.0, 0.6667, 0.0678], ["C", 0.0, 0.1667, 0.0678], ["Si", 0.1667, 0.5, 0.1087], ["Si", 0.3333, 0.8333, 0.1087], ["Si", 0.1667, 1.0, 0.1087], ["Si", 0.3333, 0.3333, 0.1087], ["Si", 0.5, 0.6667, 0.1087], ["Si", 0.5, 0.1667, 0.1087], ["Si", 0.6667, 0.5, 0.1087], ["Si", 0.8333, 0.8333, 0.1087], ["Si", 0.6667, 1.0, 0.1087], ["Si", 0.8333, 0.3333, 0.1087], ["Si", 0.0, 0.6667, 0.1087], ["Si", 0.0, 0.1667, 0.1087], ["C", 0.1667, 0.6667, 0.1223], ["C", 0.3333, 0.0, 0.1223], ["C", 0.1667, 0.1667, 0.1223], ["C", 0.3333, 0.5, 0.1223], ["C", 0.5, 0.8333, 0.1223], ["C", 0.5, 0.3333, 0.1223], ["C", 0.6667, 0.6667, 0.1223], ["C", 0.8333, 0.0, 0.1223], ["C", 0.6667, 0.1667, 0.1223], ["C", 0.8333, 0.5, 0.1223], ["C", 0.0, 0.8333, 0.1223], ["C", 0.0, 0.3333, 0.1223], ["Si", 0.1667, 0.6667, 0.1631], ["Si", 0.3333, 0.0, 0.1631], ["Si", 0.1667, 0.1667, 0.1631], ["Si", 0.3333, 0.5, 0.1631], ["Si", 0.5, 0.8333, 0.1631], ["Si", 0.5, 0.3333, 0.1631], ["Si", 0.6667, 0.6667, 0.1631], ["Si", 0.8333, 0.0, 0.1631], ["Si", 0.6667, 0.1667, 0.1631], ["Si", 0.8333, 0.5, 0.1631], ["Si", 0.0, 0.8333, 0.1631], ["Si", 0.0, 0.3333, 0.1631], ["C", 1.0, 0.5, 0.1765], ["C", 0.1667, 0.8333, 0.1765], ["C", 0.0, 0.0, 0.1765], ["C", 0.1667, 0.3333, 0.1765], ["C", 0.3333, 0.6667, 0.1765], ["C", 0.3333, 0.1667, 0.1765], ["C", 0.5, 0.5, 0.1765], ["C", 0.6667, 0.8333, 0.1765], ["C", 0.5, 1.0, 0.1765], ["C", 0.6667, 0.3333, 0.1765], ["C", 0.8333, 0.6667, 0.1765], ["C", 0.8333, 0.1667, 0.1765], ["Si", 1.0, 0.5, 0.2174], ["Si", 0.1667, 0.8333, 0.2174], ["Si", 0.0, 0.0, 0.2174], ["Si", 0.1667, 0.3333, 0.2174], ["Si", 0.3333, 0.6667, 0.2174], ["Si", 0.3333, 0.1667, 0.2174], ["Si", 0.5, 0.5, 0.2174], ["Si", 0.6667, 0.8333, 0.2174], ["Si", 0.5, 1.0, 0.2174], ["Si", 0.6667, 0.3333, 0.2174], ["Si", 0.8333, 0.6667, 0.2174], ["Si", 0.8333, 0.1667, 0.2174], ["C", 0.1667, 0.6667, 0.231], ["C", 0.3333, 0.0, 0.231], ["C", 0.1667, 0.1667, 0.231], ["C", 0.3333, 0.5, 0.231], ["C", 0.5, 0.8333, 0.231], ["C", 0.5, 0.3333, 0.231], ["C", 0.6667, 0.6667, 0.231], ["C", 0.8333, 0.0, 0.231], ["C", 0.6667, 0.1667, 0.231], ["C", 0.8333, 0.5, 0.231], ["C", 0.0, 0.8333, 0.231], ["C", 0.0, 0.3333, 0.231], ["H", 0.1667, 0.6667, 0.2541], ["H", 0.3333, 0.0, 0.2541], ["H", 0.1667, 0.1667, 0.2541], ["H", 0.3333, 0.5, 0.2541], ["H", 0.5, 0.8333, 0.2541], ["H", 0.5, 0.3333, 0.2541], ["H", 0.6667, 0.6667, 0.2541], ["H", 0.8333, 0.0, 0.2541], ["H", 0.6667, 0.1667, 0.2541], ["H", 0.8333, 0.5, 0.2541], ["H", 0.0, 0.8333, 0.2541], ["H", 0.0, 0.3333, 0.2541], ["O", 0.8537, 0.1868, 0.6288], ["O", 0.1741, 0.3286, 0.7968], ["O", 0.7355, 0.4368, 0.7906], ["O", 0.6529, 0.6608, 0.6792], ["O", 0.309, 0.9643, 0.9175], ["O", 0.0166, 0.0284, 0.9633], ["Zr", 0.0372, 0.1661, 0.6576], ["Zr", 0.6202, 0.0042, 0.9391], ["O", 0.4813, 0.3443, 0.7439], ["Zr", 0.4604, 0.6477, 0.6522], ["O", 0.759, 0.4868, 0.7347], ["O", 0.8034, 0.6352, 0.9631], ["Zr", 0.0669, 0.3873, 0.8223], ["O", 0.5115, 0.795, 0.6843], ["O", 0.3442, 0.6708, 0.9662], ["O", 0.9809, 0.294, 0.6836], ["O", 0.988, 0.7307, 0.7664], ["Zr", 0.0257, 0.2121, 0.9409], ["O", 0.6167, 0.966, 0.7234], ["Zr", 0.8891, 0.4122, 0.7665], ["O", 0.1732, 0.8381, 0.6247], ["O", 0.5403, 0.7254, 0.8617], ["O", 0.1647, 0.0851, 0.7493], ["Sc", 0.746, 0.3587, 0.8295], ["O", 0.8602, 0.7902, 0.7259], ["Zr", 0.4596, 0.4595, 0.7076], ["O", 0.4612, 0.813, 0.9183], ["O", 0.6473, 0.8366, 0.9625], ["O", 0.6639, 0.8123, 0.6281], ["O", 0.9241, 0.4353, 0.8524], ["Zr", 0.5933, 0.2592, 0.7231], ["O", 0.5019, 0.4999, 0.9644], ["O", 0.7534, 0.7572, 0.7843], ["O", 0.1742, 0.3465, 0.966], ["O", 0.3264, 0.534, 0.9089], ["O", 0.2958, 0.8748, 0.7963], ["O", 0.3614, 0.1903, 0.802], ["O", 0.0028, 0.7983, 0.6768], ["O", 0.1626, 0.1418, 0.6847], ["O", 0.2844, 0.4056, 0.7342], ["Zr", 0.988, 0.4878, 0.892], ["Zr", 0.6891, 0.8256, 0.7141], ["O", 0.9096, 0.5234, 0.6794], ["O", 0.8217, 0.1475, 0.9623], ["O", 0.4758, 0.4717, 0.7923], ["Zr", 0.3645, 0.7222, 0.8749], ["O", 0.2003, 0.522, 0.8586], ["Sc", 0.0379, 0.02, 0.8473], ["O", 0.672, 0.3222, 0.6287], ["O", 0.866, 0.2907, 0.8043], ["O", 0.9827, 0.9918, 0.6281], ["O", 0.1571, 0.313, 0.6276], ["O", 0.0407, 0.9848, 0.8068], ["Zr", 0.0919, 0.689, 0.6549], ["Zr", 0.1787, 0.7302, 0.7671], ["O", 0.6313, 0.1097, 0.9046], ["O", 0.3358, 0.1745, 0.9666], ["Zr", 0.2288, 0.0366, 0.7116], ["Zr", 0.218, 0.3495, 0.8823], ["O", 0.8434, 0.9793, 0.6817], ["Zr", 0.6888, 0.6688, 0.8682], ["O", 0.4769, 0.9876, 0.9668], ["O", 0.2376, 0.0519, 0.8588], ["O", 0.8486, 0.675, 0.6262], ["O", 0.327, 0.494, 0.6822], ["O", 0.6776, 0.211, 0.6846], ["O", 0.4811, 0.2941, 0.6884], ["Sc", 0.4768, 0.3696, 0.8285], ["O", 0.0062, 0.3184, 0.7409], ["Zr", 0.2897, 0.2827, 0.7708], ["O", 0.8581, 0.0063, 0.7433], ["Zr", 0.1693, 0.4895, 0.7157], ["O", 0.5385, 0.203, 0.8445], ["O", 0.9996, 0.5043, 0.6271], ["O", 0.6356, 0.6217, 0.9116], ["O", 0.0885, 0.5452, 0.7914], ["O", 0.5069, 0.0169, 0.6271], ["O", 0.0642, 0.2271, 0.8522], ["Zr", 0.9431, 0.6675, 0.7159], ["O", 0.3221, 0.6682, 0.6262], ["O", 0.7373, 0.2284, 0.7457], ["O", 0.3922, 0.9086, 0.8592], ["O", 0.344, 0.1684, 0.6267], ["O", 0.3923, 0.3965, 0.8627], ["Zr", 0.4571, 0.1164, 0.8891], ["O", 0.6813, 0.5094, 0.8438], ["Zr", 0.6699, 0.4621, 0.9346], ["Zr", 0.8426, 0.1514, 0.7203], ["O", 0.0349, 0.5564, 0.7354], ["O", 0.1683, 0.8343, 0.7248], ["O", 0.165, 0.8581, 0.9657], ["O", 0.165, 0.679, 0.9016], ["O", 0.2118, 0.6683, 0.6851], ["Zr", 0.8398, 0.339, 0.6567], ["O", 0.5723, 0.6293, 0.7345], ["O", 0.1495, 0.1736, 0.9132], ["O", 0.872, 0.844, 0.8648], ["O", 0.3136, 0.6943, 0.7383], ["O", 0.0135, 0.3286, 0.9083], ["Zr", 0.9469, 0.9031, 0.7691], ["O", 0.341, 0.978, 0.6786], ["O", 0.4219, 0.0637, 0.7301], ["O", 0.4953, 0.5107, 0.6272], ["O", 0.6686, 0.3259, 0.9649], ["Sc", 0.2033, 0.0452, 0.9393], ["Zr", 0.3443, 0.0239, 0.826], ["Zr", 0.475, 0.148, 0.6536], ["O", 0.0516, 0.5574, 0.9616], ["Zr", 0.8308, 0.8062, 0.6553], ["O", 0.5048, 0.2905, 0.9106], ["Zr", 0.4867, 0.6387, 0.936], ["Zr", 0.658, 0.5607, 0.7689], ["O", 0.8247, 0.4998, 0.9068], ["Zr", 0.2398, 0.7537, 0.9407], ["Zr", 0.3985, 0.8628, 0.7087]]}, "structure_after_r2scan": {"lattice_angstrom": [[9.228, 5.328, 0.0], [-9.228, 5.328, 0.0], [0.0, 0.0, 46.324]], "sites_fractional": [["Si", 0.9999, 0.4999, 0.5916], ["Si", 0.1685, 0.8345, 0.5897], ["Si", 0.9991, 0.9999, 0.5919], ["Si", 0.1673, 0.3322, 0.5916], ["Si", 0.3309, 0.6654, 0.5905], ["Si", 0.3328, 0.1642, 0.5911], ["Si", 0.4997, 0.498, 0.5917], ["Si", 0.6644, 0.8293, 0.592], ["Si", 0.501, 0.9987, 0.5914], ["Si", 0.6645, 0.3292, 0.5925], ["Si", 0.8365, 0.6681, 0.592], ["Si", 0.8359, 0.1688, 0.5929], ["C", 0.1648, 0.665, 0.5774], ["C", 0.3353, 0.0, 0.5772], ["C", 0.166, 0.165, 0.5783], ["C", 0.3329, 0.4985, 0.5779], ["C", 0.4999, 0.8319, 0.5781], ["C", 0.5002, 0.3317, 0.5785], ["C", 0.6681, 0.6651, 0.5783], ["C", 0.8319, 0.9997, 0.5792], ["C", 0.6689, 0.1662, 0.5785], ["C", 0.8316, 0.4982, 0.5791], ["C", 0.0006, 0.8351, 0.5778], ["C", 0.0011, 0.334, 0.5784], ["Si", 0.1661, 0.6658, 0.537], ["Si", 0.3339, 0.0001, 0.537], ["Si", 0.1664, 0.166, 0.5374], ["Si", 0.333, 0.4994, 0.5373], ["Si", 0.5002, 0.8332, 0.5374], ["Si", 0.5004, 0.3331, 0.5375], ["Si", 0.667, 0.6663, 0.5376], ["Si", 0.8327, 1.0, 0.5378], ["Si", 0.6673, 0.1667, 0.5376], ["Si", 0.8325, 0.4994, 0.5377], ["Si", 0.9998, 0.834, 0.5372], ["Si", 0.0001, 0.3336, 0.5375], ["C", 0.1667, 0.5, 0.5238], ["C", 0.3333, 0.8333, 0.5238], ["C", 0.1667, 1.0, 0.5238], ["C", 0.3333, 0.3333, 0.5238], ["C", 0.5, 0.6667, 0.5238], ["C", 0.5, 0.1667, 0.5238], ["C", 0.6667, 0.5, 0.5238], ["C", 0.8333, 0.8333, 0.5238], ["C", 0.6667, 1.0, 0.5238], ["C", 0.8333, 0.3333, 0.5238], ["C", 0.0, 0.6667, 0.5238], ["C", 0.0, 0.1667, 0.5238], ["Si", 0.1667, 0.5, 0.4829], ["Si", 0.3333, 0.8333, 0.4829], ["Si", 0.1667, 1.0, 0.4829], ["Si", 0.3333, 0.3333, 0.4829], ["Si", 0.5, 0.6667, 0.4829], ["Si", 0.5, 0.1667, 0.4829], ["Si", 0.6667, 0.5, 0.4829], ["Si", 0.8333, 0.8333, 0.4829], ["Si", 0.6667, 1.0, 0.4829], ["Si", 0.8333, 0.3333, 0.4829], ["Si", 0.0, 0.6667, 0.4829], ["Si", 0.0, 0.1667, 0.4829], ["C", 0.1667, 0.6667, 0.4693], ["C", 0.3333, 0.0, 0.4693], ["C", 0.1667, 0.1667, 0.4693], ["C", 0.3333, 0.5, 0.4693], ["C", 0.5, 0.8333, 0.4693], ["C", 0.5, 0.3333, 0.4693], ["C", 0.6667, 0.6667, 0.4693], ["C", 0.8333, 0.0, 0.4693], ["C", 0.6667, 0.1667, 0.4693], ["C", 0.8333, 0.5, 0.4693], ["C", 0.0, 0.8333, 0.4693], ["C", 0.0, 0.3333, 0.4693], ["Si", 0.1667, 0.6667, 0.4285], ["Si", 0.3333, 0.0, 0.4285], ["Si", 0.1667, 0.1667, 0.4285], ["Si", 0.3333, 0.5, 0.4285], ["Si", 0.5, 0.8333, 0.4285], ["Si", 0.5, 0.3333, 0.4285], ["Si", 0.6667, 0.6667, 0.4285], ["Si", 0.8333, 0.0, 0.4285], ["Si", 0.6667, 0.1667, 0.4285], ["Si", 0.8333, 0.5, 0.4285], ["Si", 0.0, 0.8333, 0.4285], ["Si", 0.0, 0.3333, 0.4285], ["C", 1.0, 0.5, 0.415], ["C", 0.1667, 0.8333, 0.415], ["C", 0.0, 0.0, 0.415], ["C", 0.1667, 0.3333, 0.415], ["C", 0.3333, 0.6667, 0.415], ["C", 0.3333, 0.1667, 0.415], ["C", 0.5, 0.5, 0.415], ["C", 0.6667, 0.8333, 0.415], ["C", 0.5, 1.0, 0.415], ["C", 0.6667, 0.3333, 0.415], ["C", 0.8333, 0.6667, 0.415], ["C", 0.8333, 0.1667, 0.415], ["Si", 1.0, 0.5, 0.3742], ["Si", 0.1667, 0.8333, 0.3742], ["Si", 0.0, 0.0, 0.3742], ["Si", 0.1667, 0.3333, 0.3742], ["Si", 0.3333, 0.6667, 0.3742], ["Si", 0.3333, 0.1667, 0.3742], ["Si", 0.5, 0.5, 0.3742], ["Si", 0.6667, 0.8333, 0.3742], ["Si", 0.5, 1.0, 0.3742], ["Si", 0.6667, 0.3333, 0.3742], ["Si", 0.8333, 0.6667, 0.3742], ["Si", 0.8333, 0.1667, 0.3742], ["C", 0.1667, 0.6667, 0.3605], ["C", 0.3333, 0.0, 0.3605], ["C", 0.1667, 0.1667, 0.3605], ["C", 0.3333, 0.5, 0.3605], ["C", 0.5, 0.8333, 0.3605], ["C", 0.5, 0.3333, 0.3605], ["C", 0.6667, 0.6667, 0.3605], ["C", 0.8333, 0.0, 0.3605], ["C", 0.6667, 0.1667, 0.3605], ["C", 0.8333, 0.5, 0.3605], ["C", 0.0, 0.8333, 0.3605], ["C", 0.0, 0.3333, 0.3605], ["H", 0.1667, 0.6667, 0.3375], ["H", 0.3333, 0.0, 0.3375], ["H", 0.1667, 0.1667, 0.3375], ["H", 0.3333, 0.5, 0.3375], ["H", 0.5, 0.8333, 0.3375], ["H", 0.5, 0.3333, 0.3375], ["H", 0.6667, 0.6667, 0.3375], ["H", 0.8333, 0.0, 0.3375], ["H", 0.6667, 0.1667, 0.3375], ["H", 0.8333, 0.5, 0.3375], ["H", 0.0, 0.8333, 0.3375], ["H", 0.0, 0.3333, 0.3375], ["Si", 0.0081, 0.5117, 0.9965], ["Si", 0.1641, 0.838, 0.0014], ["Si", 0.0008, 0.0024, 0.9994], ["Si", 0.1683, 0.3355, 0.0013], ["Si", 0.3341, 0.6666, 0.0019], ["Si", 0.3349, 0.1698, 0.0009], ["Si", 0.5001, 0.4972, 0.0005], ["Si", 0.6631, 0.8302, 0.9989], ["Si", 0.4941, 0.9977, 0.0021], ["Si", 0.6688, 0.3326, 1.0], ["Si", 0.8273, 0.6602, 0.9975], ["Si", 0.8287, 0.1629, 0.9996], ["C", 0.1694, 0.6718, 0.0137], ["C", 0.3312, 0.0017, 0.0147], ["C", 0.1663, 0.1678, 0.0141], ["C", 0.3344, 0.5001, 0.0141], ["C", 0.5004, 0.8333, 0.0142], ["C", 0.5026, 0.3341, 0.014], ["C", 0.6652, 0.6664, 0.0128], ["C", 0.8316, 0.9981, 0.0124], ["C", 0.665, 0.1642, 0.0134], ["C", 0.8369, 0.5006, 0.0125], ["C", 0.9944, 0.832, 0.0124], ["C", 0.9977, 0.3352, 0.0114], ["Si", 0.1666, 0.6674, 0.0544], ["Si", 0.3328, 0.0002, 0.0549], ["Si", 0.1664, 0.1666, 0.0545], ["Si", 0.3338, 0.4998, 0.0547], ["Si", 0.5003, 0.8331, 0.0547], ["Si", 0.5007, 0.3337, 0.0544], ["Si", 0.6667, 0.6668, 0.0539], ["Si", 0.8328, 0.9992, 0.0539], ["Si", 0.6668, 0.1665, 0.0544], ["Si", 0.8346, 0.5004, 0.0535], ["Si", 0.9982, 0.8326, 0.0538], ["Si", 0.9986, 0.3338, 0.0535], ["C", 0.1667, 0.5, 0.0678], ["C", 0.3333, 0.8333, 0.0678], ["C", 0.1667, 1.0, 0.0678], ["C", 0.3333, 0.3333, 0.0678], ["C", 0.5, 0.6667, 0.0678], ["C", 0.5, 0.1667, 0.0678], ["C", 0.6667, 0.5, 0.0678], ["C", 0.8333, 0.8333, 0.0678], ["C", 0.6667, 1.0, 0.0678], ["C", 0.8333, 0.3333, 0.0678], ["C", 0.0, 0.6667, 0.0678], ["C", 0.0, 0.1667, 0.0678], ["Si", 0.1667, 0.5, 0.1087], ["Si", 0.3333, 0.8333, 0.1087], ["Si", 0.1667, 1.0, 0.1087], ["Si", 0.3333, 0.3333, 0.1087], ["Si", 0.5, 0.6667, 0.1087], ["Si", 0.5, 0.1667, 0.1087], ["Si", 0.6667, 0.5, 0.1087], ["Si", 0.8333, 0.8333, 0.1087], ["Si", 0.6667, 1.0, 0.1087], ["Si", 0.8333, 0.3333, 0.1087], ["Si", 0.0, 0.6667, 0.1087], ["Si", 0.0, 0.1667, 0.1087], ["C", 0.1667, 0.6667, 0.1223], ["C", 0.3333, 0.0, 0.1223], ["C", 0.1667, 0.1667, 0.1223], ["C", 0.3333, 0.5, 0.1223], ["C", 0.5, 0.8333, 0.1223], ["C", 0.5, 0.3333, 0.1223], ["C", 0.6667, 0.6667, 0.1223], ["C", 0.8333, 0.0, 0.1223], ["C", 0.6667, 0.1667, 0.1223], ["C", 0.8333, 0.5, 0.1223], ["C", 0.0, 0.8333, 0.1223], ["C", 0.0, 0.3333, 0.1223], ["Si", 0.1667, 0.6667, 0.1631], ["Si", 0.3333, 0.0, 0.1631], ["Si", 0.1667, 0.1667, 0.1631], ["Si", 0.3333, 0.5, 0.1631], ["Si", 0.5, 0.8333, 0.1631], ["Si", 0.5, 0.3333, 0.1631], ["Si", 0.6667, 0.6667, 0.1631], ["Si", 0.8333, 0.0, 0.1631], ["Si", 0.6667, 0.1667, 0.1631], ["Si", 0.8333, 0.5, 0.1631], ["Si", 0.0, 0.8333, 0.1631], ["Si", 0.0, 0.3333, 0.1631], ["C", 1.0, 0.5, 0.1765], ["C", 0.1667, 0.8333, 0.1765], ["C", 0.0, 0.0, 0.1765], ["C", 0.1667, 0.3333, 0.1765], ["C", 0.3333, 0.6667, 0.1765], ["C", 0.3333, 0.1667, 0.1765], ["C", 0.5, 0.5, 0.1765], ["C", 0.6667, 0.8333, 0.1765], ["C", 0.5, 1.0, 0.1765], ["C", 0.6667, 0.3333, 0.1765], ["C", 0.8333, 0.6667, 0.1765], ["C", 0.8333, 0.1667, 0.1765], ["Si", 1.0, 0.5, 0.2174], ["Si", 0.1667, 0.8333, 0.2174], ["Si", 0.0, 0.0, 0.2174], ["Si", 0.1667, 0.3333, 0.2174], ["Si", 0.3333, 0.6667, 0.2174], ["Si", 0.3333, 0.1667, 0.2174], ["Si", 0.5, 0.5, 0.2174], ["Si", 0.6667, 0.8333, 0.2174], ["Si", 0.5, 1.0, 0.2174], ["Si", 0.6667, 0.3333, 0.2174], ["Si", 0.8333, 0.6667, 0.2174], ["Si", 0.8333, 0.1667, 0.2174], ["C", 0.1667, 0.6667, 0.231], ["C", 0.3333, 0.0, 0.231], ["C", 0.1667, 0.1667, 0.231], ["C", 0.3333, 0.5, 0.231], ["C", 0.5, 0.8333, 0.231], ["C", 0.5, 0.3333, 0.231], ["C", 0.6667, 0.6667, 0.231], ["C", 0.8333, 0.0, 0.231], ["C", 0.6667, 0.1667, 0.231], ["C", 0.8333, 0.5, 0.231], ["C", 0.0, 0.8333, 0.231], ["C", 0.0, 0.3333, 0.231], ["H", 0.1667, 0.6667, 0.2541], ["H", 0.3333, 0.0, 0.2541], ["H", 0.1667, 0.1667, 0.2541], ["H", 0.3333, 0.5, 0.2541], ["H", 0.5, 0.8333, 0.2541], ["H", 0.5, 0.3333, 0.2541], ["H", 0.6667, 0.6667, 0.2541], ["H", 0.8333, 0.0, 0.2541], ["H", 0.6667, 0.1667, 0.2541], ["H", 0.8333, 0.5, 0.2541], ["H", 0.0, 0.8333, 0.2541], ["H", 0.0, 0.3333, 0.2541], ["O", 0.8533, 0.1878, 0.6288], ["O", 0.1339, 0.2915, 0.7962], ["O", 0.6819, 0.3902, 0.7905], ["O", 0.6501, 0.6734, 0.6759], ["O", 0.3049, 0.9573, 0.9169], ["O", 0.0142, 0.0234, 0.9636], ["Zr", 0.0416, 0.1791, 0.6572], ["Zr", 0.6179, 0.9859, 0.9395], ["O", 0.4302, 0.2892, 0.7432], ["Zr", 0.4473, 0.6231, 0.6522], ["O", 0.7226, 0.4428, 0.7349], ["O", 0.8037, 0.6342, 0.9631], ["Zr", 0.0323, 0.3567, 0.8216], ["O", 0.4683, 0.7527, 0.6854], ["O", 0.339, 0.665, 0.9661], ["O", 0.972, 0.2956, 0.6826], ["O", 0.9502, 0.701, 0.7664], ["Zr", 0.0208, 0.2051, 0.9414], ["O", 0.5762, 0.9329, 0.7208], ["Zr", 0.8428, 0.3646, 0.7654], ["O", 0.1709, 0.8312, 0.6245], ["O", 0.5122, 0.6874, 0.8599], ["O", 0.1156, 0.038, 0.746], ["Sc", 0.7173, 0.3312, 0.8295], ["O", 0.8118, 0.7441, 0.7247], ["Zr", 0.3783, 0.3766, 0.706], ["O", 0.4522, 0.7963, 0.918], ["O", 0.6441, 0.8262, 0.9626], ["O", 0.6597, 0.8125, 0.6275], ["O", 0.8981, 0.4098, 0.8522], ["Zr", 0.5546, 0.2169, 0.7229], ["O", 0.4988, 0.493, 0.9647], ["O", 0.6977, 0.7089, 0.78], ["O", 0.1718, 0.3428, 0.9658], ["O", 0.3156, 0.5126, 0.9077], ["O", 0.2541, 0.8328, 0.7978], ["O", 0.3241, 0.1493, 0.802], ["O", 0.9984, 0.8101, 0.6798], ["O", 0.173, 0.1569, 0.6857], ["O", 0.2243, 0.3517, 0.7344], ["Zr", 0.9777, 0.4729, 0.8907], ["Zr", 0.6381, 0.7756, 0.7143], ["O", 0.8784, 0.5183, 0.6777], ["O", 0.8168, 0.14, 0.9627], ["O", 0.4289, 0.4269, 0.7898], ["Zr", 0.3477, 0.699, 0.8746], ["O", 0.1753, 0.4997, 0.8587], ["Sc", 0.9988, 0.9952, 0.8434], ["O", 0.6608, 0.3114, 0.6287], ["O", 0.8292, 0.2554, 0.8048], ["O", 0.987, 0.0023, 0.6283], ["O", 0.1602, 0.3182, 0.627], ["O", 0.9834, 0.9736, 0.8023], ["Zr", 0.072, 0.6899, 0.6551], ["Zr", 0.137, 0.6935, 0.7676], ["O", 0.6342, 0.0922, 0.9043], ["O", 0.3333, 0.1695, 0.9662], ["Zr", 0.1735, 0.9855, 0.7079], ["Zr", 0.1941, 0.3254, 0.8809], ["O", 0.8431, 0.9897, 0.6813], ["Zr", 0.6669, 0.6414, 0.8677], ["O", 0.481, 0.9858, 0.9664], ["O", 0.1768, 0.9885, 0.8532], ["O", 0.8573, 0.6855, 0.6274], ["O", 0.2943, 0.4651, 0.6807], ["O", 0.6688, 0.1885, 0.6853], ["O", 0.4728, 0.27, 0.6863], ["Sc", 0.4511, 0.3367, 0.8254], ["O", 0.9535, 0.2772, 0.7393], ["Zr", 0.2372, 0.2263, 0.771], ["O", 0.8047, 0.9599, 0.741], ["Zr", 0.1263, 0.4549, 0.7154], ["O", 0.5124, 0.176, 0.8451], ["O", 0.992, 0.5023, 0.6277], ["O", 0.6232, 0.6085, 0.9118], ["O", 0.0456, 0.5074, 0.7913], ["O", 0.5033, 0.0065, 0.6265], ["O", 0.0329, 0.2019, 0.8527], ["Zr", 0.9082, 0.6335, 0.716], ["O", 0.3274, 0.6637, 0.6257], ["O", 0.6885, 0.1797, 0.7467], ["O", 0.3801, 0.8887, 0.8604], ["O", 0.3362, 0.1583, 0.6264], ["O", 0.3542, 0.3437, 0.8599], ["Zr", 0.466, 0.1053, 0.8897], ["O", 0.6531, 0.4807, 0.8434], ["Zr", 0.6718, 0.4604, 0.935], ["Zr", 0.7972, 0.11, 0.717], ["O", 0.9939, 0.5186, 0.7361], ["O", 0.1306, 0.7919, 0.7254], ["O", 0.1641, 0.8534, 0.9656], ["O", 0.1566, 0.6629, 0.9018], ["O", 0.1711, 0.6367, 0.6851], ["Zr", 0.8231, 0.3314, 0.6564], ["O", 0.5192, 0.5661, 0.7285], ["O", 0.1402, 0.1625, 0.9134], ["O", 0.8404, 0.8219, 0.8631], ["O", 0.2749, 0.6581, 0.7389], ["O", 0.0001, 0.3154, 0.9086], ["Zr", 0.8947, 0.8636, 0.7669], ["O", 0.303, 0.9411, 0.676], ["O", 0.3738, 0.0233, 0.7263], ["O", 0.4948, 0.4996, 0.6267], ["O", 0.6697, 0.325, 0.9651], ["Sc", 0.1997, 0.0378, 0.9393], ["Zr", 0.3155, 0.9854, 0.827], ["Zr", 0.4521, 0.1185, 0.6532], ["O", 0.0485, 0.5537, 0.9621], ["Zr", 0.8234, 0.8201, 0.6548], ["O", 0.5145, 0.282, 0.9102], ["Zr", 0.4704, 0.6194, 0.9356], ["Zr", 0.6066, 0.5117, 0.7653], ["O", 0.8246, 0.5, 0.9066], ["Zr", 0.2305, 0.7421, 0.9405], ["Zr", 0.3543, 0.8239, 0.7088]]}, "definitions": "The barrier for holes is the channel's valence edge less the insulator's, and that for electrons is the insulator's conduction edge less the channel's. By our own rule, the glass's valence edge passes over one filled level for every 20 anions, which in oxides usually puts it 0.2 to 0.7 eV under the highest, and with nitrogen can put it further. Its conduction edge passes over up to as many empty levels that are spread over fewer than ten atoms.", "run_times": ["r²SCAN and HSE06 on the channel's crystal (8 atoms): 8 s on 16 vCPUs (Intel Xeon).", "melt, quench and vibrations of the glass with PET-MAD, 6 runs (103 atoms): 1,187 to 2,094 s each on 4 vCPUs (AMD EPYC, Intel Xeon).", "r²SCAN relaxation of the glass in the DFT code, 6 runs (103 atoms): 127 to 1,680 s each on 16 vCPUs (AMD EPYC, Intel Xeon).", "levels of the glass in the DFT code, once with HSE06 and twice with dielectric-dependent PBE0, 6 runs (103 atoms): 206 to 635 s each on 16 vCPUs (AMD EPYC, Intel Xeon).", "melt and quench of the insulator on the channel with PET-MAD, 10 runs (283 atoms): 1,147 to 2,979 s each on 16 vCPUs (AMD EPYC).", "r²SCAN relaxation of the stack in the DFT code, 10 runs (379 atoms): 227 to 601 s each on 16 vCPUs (Intel Xeon)."]}